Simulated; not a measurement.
{"material": "amorphous Sc₁O₁.₂₉N₀.₁₄ on GaN", "family": "amorphous insulators on GaN and silicon carbide", "design": {"channel": "GaN", "host": "Sc", "guest": null, "share": 0.1, "nitrogen": 0.1}, "what": "one cell of amorphous Sc₁O₁.₂₉N₀.₁₄", "formula": "Sc44N6O57", "method": "Quenched from the melt with the learned potential PET-MAD, which also gave the vibrations, and relaxed with its cell in r²SCAN (our DFT code). The gap with vibrations is from one snapshot, so its difference from the gap at rest is noisy. A gap is at Γ. It passes over one filled level for every 20 anions, and up to as many empty ones that are spread over fewer than ten atoms. Our DFT code is version 0.2.0, and VASP is version 6.6.1, in our patched build r10. PET-MAD gives forces in two ways, as the gradient of its energy and by a quicker direct prediction, which needn't agree with it. This cell was quenched with the gradient, and the glasses in the method's own check against measurements with the direct forces. The optical permittivity is from r²SCAN in VASP.", "check_against_measurements": {"summary": "Barriers for holes were compared with 18 photoemission values from three groups, mostly of simple oxides on GaN. A change of insulator within one group's values was 0.63 eV off, against 1.03 eV for predicting no change, but among the metal oxides alone it was hardly better than predicting no change. Barriers for electrons failed the same check (1.6 eV off, no better than no change), and oxynitrides, the interface's own dipole and the other properties are unchecked.", "properties": {"barrier for holes": {"bar": "missed, with an error in a change of 0.63 eV, where 0.5 was allowed and predicting no change gives 1.03", "least_change_taken_as_resolved": "0.65 eV"}}, "failed": {"barrier for electrons": "an error in a change of 1.63 eV, against a bar of 0.50 and 1.60 for predicting no change"}}, "known_limit": "Against 12 measured cases on GaN and SiC, ten of this method's conduction edges were within about 0.8 eV, as often high as low. MgO's was about 3 eV too low, and that of an oxide of Al and Ti 1.5 eV too high. So a change in the barrier for electrons between insulators was no better than predicting none.", "caveats": ["By our own rule, a cell is partly crystallised if its cations' strongest Bragg peak is over half a perfect crystal's. Glassy ones have 0.15 to 0.4 of it, and some lie between.", "The hybrid's gaps of these glasses can miss those of real films by about 2 eV either way. Silica's is 9.9 eV against a measured 8.9 (Afanas'ev and Stesmans, 2000), and MgO's barriers on GaN are 2.3 eV for holes and 0.1 for electrons, against a measured 1.2 and 2.8 (Supardan and colleagues, 2019)."], "quench_ps": 14.1, "partly_crystallised": false, "density_g_cm3": 3.632, "optical_permittivity_zz": 4.436, "gap_ev": {"r2scan": 3.699, "hse06": 4.701, "dielectric_dependent_pbe0": 5.243, "dielectric_dependent_pbe0_with_vibrations": 4.747}, "cations": {"Sc": {"anions_around": 5.659, "median_bond_angstrom": 2.111}}, "largest_force_left_ev_angstrom": 0.045, "structure_from_learned_potential": {"lattice_angstrom": [[11.09, 0.0, 0.0], [0.0, 11.09, 0.0], [0.0, 0.0, 11.09]], "sites_fractional": [["Sc", 0.9926, 0.9775, 0.7003], ["O", 0.8447, 0.9687, 0.939], ["O", 0.5835, 0.8418, 0.9402], ["Sc", 0.5759, 0.3396, 0.3678], ["Sc", 0.4347, 0.893, 0.0709], ["O", 0.2327, 0.2791, 0.5548], ["O", 0.0429, 0.0862, 0.8299], ["Sc", 0.7053, 0.9784, 0.0711], ["O", 0.6042, 0.4647, 0.2411], ["O", 0.3362, 0.709, 0.8604], ["O", 0.5894, 0.5819, 0.8967], ["O", 0.1851, 0.2833, 0.2106], ["O", 0.7717, 0.5763, 0.1227], ["O", 0.5033, 0.0533, 0.5577], ["Sc", 0.1675, 0.1029, 0.2328], ["Sc", 0.5003, 0.2091, 0.0807], ["Sc", 0.2797, 0.8872, 0.7784], ["O", 0.3035, 0.974, 0.1796], ["Sc", 0.8075, 0.7677, 0.5617], ["Sc", 0.4654, 0.8672, 0.538], ["O", 0.2533, 0.7365, 0.1514], ["Sc", 0.1262, 0.7573, 0.5469], ["Sc", 0.8105, 0.1666, 0.2851], ["Sc", 0.6727, 0.708, 0.035], ["O", 0.9424, 0.3582, 0.457], ["O", 0.6139, 0.3215, 0.9854], ["O", 0.7044, 0.4316, 0.466], ["Sc", 0.7752, 0.3887, 0.0521], ["N", 0.8138, 0.9271, 0.6612], ["O", 0.0039, 0.1531, 0.3084], ["O", 0.2784, 0.9345, 0.9524], ["O", 0.6518, 0.6734, 0.6676], ["Sc", 0.4747, 0.0766, 0.3141], ["Sc", 0.0119, 0.3403, 0.2914], ["O", 0.6361, 0.0674, 0.8436], ["Sc", 0.6012, 0.5763, 0.5151], ["O", 0.3613, 0.4515, 0.7642], ["N", 0.5366, 0.0376, 0.1306], ["O", 0.3532, 0.2322, 0.9871], ["Sc", 0.9387, 0.1136, 0.9801], ["Sc", 0.619, 0.7855, 0.3165], ["O", 0.4069, 0.6682, 0.6192], ["Sc", 0.488, 0.4259, 0.8935], ["Sc", 0.7599, 0.5799, 0.79], ["Sc", 0.2788, 0.8552, 0.3209], ["Sc", 0.2265, 0.6369, 0.9991], ["O", 0.4918, 0.6549, 0.3877], ["Sc", 0.7902, 0.5148, 0.3009], ["N", 0.2955, 0.0764, 0.7373], ["O", 0.126, 0.5143, 0.0921], ["Sc", 0.7042, 0.0389, 0.5344], ["Sc", 0.1496, 0.8894, 0.0846], ["Sc", 0.4648, 0.5628, 0.1926], ["O", 0.0651, 0.0471, 0.5508], ["Sc", 0.2397, 0.3626, 0.0594], ["O", 0.2947, 0.1235, 0.378], ["O", 0.8948, 0.6459, 0.683], ["O", 0.459, 0.8955, 0.3482], ["O", 0.9712, 0.5716, 0.2616], ["O", 0.7325, 0.6608, 0.4094], ["O", 0.7517, 0.1906, 0.6349], ["O", 0.3739, 0.4954, 0.0278], ["O", 0.7232, 0.4129, 0.7378], ["O", 0.6432, 0.8605, 0.4888], ["N", 0.8401, 0.3458, 0.2178], ["O", 0.4459, 0.2588, 0.2489], ["O", 0.7267, 0.8309, 0.1691], ["O", 0.1486, 0.4354, 0.3834], ["O", 0.5155, 0.7297, 0.1463], ["Sc", 0.4831, 0.0746, 0.7383], ["O", 0.1057, 0.9219, 0.2753], ["Sc", 0.0015, 0.388, 0.8606], ["Sc", 0.7316, 0.9049, 0.8218], ["Sc", 0.9496, 0.6079, 0.0828], ["O", 0.099, 0.0657, 0.0634], ["O", 0.9793, 0.369, 0.6897], ["Sc", 0.3416, 0.5763, 0.4621], ["Sc", 0.2097, 0.1252, 0.9009], ["O", 0.2725, 0.8931, 0.5169], ["O", 0.057, 0.7439, 0.0073], ["O", 0.6359, 0.1655, 0.3692], ["O", 0.8556, 0.2694, 0.9213], ["O", 0.1282, 0.2923, 0.9394], ["O", 0.5133, 0.2635, 0.7591], ["O", 0.4655, 0.8835, 0.7259], ["Sc", 0.3902, 0.3262, 0.6413], ["Sc", 0.1552, 0.582, 0.2672], ["O", 0.89, 0.5055, 0.9398], ["O", 0.9718, 0.8095, 0.4828], ["Sc", 0.9856, 0.9767, 0.4039], ["N", 0.1097, 0.8183, 0.727], ["Sc", 0.2611, 0.595, 0.7349], ["O", 0.1209, 0.5653, 0.8476], ["Sc", 0.9957, 0.7063, 0.8232], ["Sc", 0.5074, 0.7158, 0.7865], ["Sc", 0.6965, 0.2395, 0.8077], ["Sc", 0.0917, 0.4018, 0.5542], ["N", 0.4426, 0.4099, 0.4859], ["O", 0.8174, 0.0192, 0.3965], ["O", 0.8107, 0.1081, 0.1225], ["O", 0.2165, 0.6981, 0.3915], ["Sc", 0.8187, 0.3493, 0.5915], ["O", 0.3256, 0.5007, 0.2792], ["O", 0.1732, 0.5706, 0.5826], ["Sc", 0.2393, 0.0837, 0.5555], ["Sc", 0.2987, 0.3212, 0.3624], ["O", 0.8045, 0.7303, 0.8981]]}, "structure_after_r2scan": {"lattice_angstrom": [[10.995, 0.011, -0.12], [0.011, 11.107, -0.097], [-0.12, -0.097, 11.136]], "sites_fractional": [["Sc", 0.9952, 0.9805, 0.6981], ["O", 0.8484, 0.9615, 0.942], ["O", 0.5856, 0.8408, 0.942], ["Sc", 0.577, 0.3388, 0.3658], ["Sc", 0.4308, 0.8879, 0.0716], ["O", 0.2366, 0.2806, 0.5574], ["O", 0.0404, 0.0904, 0.8314], ["Sc", 0.7044, 0.9719, 0.0705], ["O", 0.6002, 0.4695, 0.2461], ["O", 0.3374, 0.712, 0.8612], ["O", 0.5891, 0.5811, 0.8946], ["O", 0.178, 0.2829, 0.2122], ["O", 0.7689, 0.5705, 0.1199], ["O", 0.5037, 0.0523, 0.5646], ["Sc", 0.1647, 0.103, 0.2346], ["Sc", 0.5075, 0.2085, 0.079], ["Sc", 0.2812, 0.8879, 0.7824], ["O", 0.3064, 0.9813, 0.1854], ["Sc", 0.8086, 0.7658, 0.5628], ["Sc", 0.4653, 0.8689, 0.5393], ["O", 0.2664, 0.7481, 0.1443], ["Sc", 0.1287, 0.7612, 0.5438], ["Sc", 0.8044, 0.1621, 0.2844], ["Sc", 0.6707, 0.704, 0.0356], ["O", 0.944, 0.3534, 0.4596], ["O", 0.6166, 0.323, 0.9846], ["O", 0.7062, 0.4321, 0.4666], ["Sc", 0.7789, 0.3866, 0.0503], ["N", 0.8159, 0.9257, 0.6643], ["O", 0.9988, 0.1486, 0.3079], ["O", 0.2791, 0.9385, 0.9551], ["O", 0.6504, 0.6714, 0.6673], ["Sc", 0.4657, 0.0752, 0.3032], ["Sc", 0.0065, 0.3358, 0.2951], ["O", 0.6408, 0.0671, 0.8456], ["Sc", 0.6, 0.5767, 0.5109], ["O", 0.3646, 0.4553, 0.7607], ["N", 0.5358, 0.0346, 0.1272], ["O", 0.3595, 0.24, 0.9857], ["Sc", 0.9364, 0.1107, 0.9818], ["Sc", 0.6197, 0.7886, 0.3165], ["O", 0.403, 0.6711, 0.6182], ["Sc", 0.4851, 0.4255, 0.8976], ["Sc", 0.7596, 0.5784, 0.7912], ["Sc", 0.2804, 0.8532, 0.3176], ["Sc", 0.2291, 0.6369, 0.9986], ["O", 0.4846, 0.6579, 0.3857], ["Sc", 0.7862, 0.5152, 0.2988], ["N", 0.2934, 0.0741, 0.7399], ["O", 0.1258, 0.5187, 0.0903], ["Sc", 0.7024, 0.0381, 0.5345], ["Sc", 0.1491, 0.891, 0.0827], ["Sc", 0.4609, 0.5681, 0.1995], ["O", 0.0654, 0.0453, 0.5476], ["Sc", 0.245, 0.3655, 0.0691], ["O", 0.2942, 0.1283, 0.3796], ["O", 0.8929, 0.6447, 0.6842], ["O", 0.4615, 0.8974, 0.3484], ["O", 0.9667, 0.5644, 0.2579], ["O", 0.7298, 0.6611, 0.408], ["O", 0.7547, 0.1887, 0.6351], ["O", 0.3736, 0.501, 0.0282], ["O", 0.7276, 0.4102, 0.7387], ["O", 0.6434, 0.8588, 0.4928], ["N", 0.8319, 0.3415, 0.2216], ["O", 0.4434, 0.2601, 0.2432], ["O", 0.7309, 0.8282, 0.1713], ["O", 0.1484, 0.4355, 0.387], ["O", 0.5196, 0.7294, 0.1476], ["Sc", 0.4834, 0.0741, 0.7424], ["O", 0.1058, 0.9206, 0.2706], ["Sc", 0.0039, 0.3866, 0.862], ["Sc", 0.7325, 0.9024, 0.8227], ["Sc", 0.9468, 0.6116, 0.0794], ["O", 0.1003, 0.0678, 0.0632], ["O", 0.9831, 0.3701, 0.6904], ["Sc", 0.3373, 0.5775, 0.4624], ["Sc", 0.2098, 0.1281, 0.904], ["O", 0.2732, 0.8939, 0.5114], ["O", 0.0585, 0.745, 0.0072], ["O", 0.6306, 0.1634, 0.3694], ["O", 0.8594, 0.2685, 0.9219], ["O", 0.1341, 0.2968, 0.9436], ["O", 0.5151, 0.2626, 0.7595], ["O", 0.4676, 0.8835, 0.7279], ["Sc", 0.397, 0.3294, 0.639], ["Sc", 0.1492, 0.5742, 0.2687], ["O", 0.8917, 0.5036, 0.9407], ["O", 0.9702, 0.8089, 0.4803], ["Sc", 0.9836, 0.9738, 0.3992], ["N", 0.1111, 0.8201, 0.7254], ["Sc", 0.2605, 0.5971, 0.7343], ["O", 0.1221, 0.5683, 0.8459], ["Sc", 0.9972, 0.7094, 0.8219], ["Sc", 0.5071, 0.715, 0.7852], ["Sc", 0.6999, 0.2389, 0.8065], ["Sc", 0.0935, 0.4023, 0.5564], ["N", 0.444, 0.414, 0.483], ["O", 0.8134, 0.0158, 0.3957], ["O", 0.8055, 0.1085, 0.1195], ["O", 0.2137, 0.6977, 0.3856], ["Sc", 0.8203, 0.3476, 0.5926], ["O", 0.3194, 0.4948, 0.2723], ["O", 0.172, 0.5747, 0.5801], ["Sc", 0.2406, 0.0844, 0.556], ["Sc", 0.2981, 0.3212, 0.3627], ["O", 0.8072, 0.7255, 0.9032]]}, "run_times": ["r²SCAN and HSE06 on the channel's crystal in our DFT code (4 atoms): 11 s on 16 vCPUs (Intel Xeon).", "melt and quench of the insulator on the channel with PET-MAD, 10 runs (291 atoms): 1,000 to 2,315 s each on 16 vCPUs (AMD EPYC, Intel Xeon).", "r²SCAN relaxation of the stack in our DFT code, 10 runs (381 atoms): 334 to 837 s each on 16 vCPUs (AMD EPYC, Intel Xeon).", "melt, quench and vibrations of the glass with PET-MAD, on its energy's gradient, 6 runs (107 atoms): 2,991 to 4,789 s each on 4 vCPUs (AMD EPYC).", "r²SCAN relaxation of the glass in our DFT code, 6 runs (107 atoms): 149 to 299 s each on 16 vCPUs (AMD EPYC, Intel Xeon).", "levels of the glass in our DFT code, once with HSE06 and twice with dielectric-dependent PBE0, 6 runs (107 atoms): 268 to 497 s each on 16 vCPUs (AMD EPYC, Intel Xeon)."]}